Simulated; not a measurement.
{"formula": "TiNi4Rh", "space_group": "F-43m", "property": "orbital make-up of the electronic states", "method": {"name": "r²SCAN, with Löwdin's projections of the states", "program": "our DFT code", "known_error": "In our tests on 61 crystals, our DFT code and VASP agreed within 0.05 eV on a centre and 1 point on a share nine times in ten, but another choice of orbitals often changes a share by 10 to 60% of itself, and typically moves a centre by 0.1 eV, or by 0.3 for an early metal's d and 0.7 for a metal's p."}, "notes": ["Our DFT code projects the states on free atoms' orbitals, made orthogonal by Löwdin's method, and our own script averages over energy, so counts and shares are approximate.", "A shell's centre is the mean energy of the middle 80% of its filled states, over all its element's atoms, and its marks are the means around their 10% and 90% points. Its count includes its share of the bonds, so a formally empty shell has one too.", "Energies are from the Fermi level, and states are counted down to −12 eV, or −17 for Ti 3d. A shell may have gaps between its marks, so its centre is a mean and needn't be a level. Weight in a distant band can pull a mark far out, and the centre too.", "Densities of states are of both spins, and are converged to about 5%, except beside narrow peaks and in dips. Those at the Fermi level are averaged over about 0.1 eV, so beside a steep edge they take in its tail.", "The rest of the states lies in shells that aren't named, such as most elements' outer s, or in no orbital, as between the atoms. Most metals' empty p shells aren't projected on, so their neighbours' counts and shares take in part of that weight.", "The remaining notes are on the crystal's structure and ground state.", "r²SCAN can give a metal moments that are too large, or that the real one lacks, and can choose the wrong order."], "caution": "The crystal's structure or ground state is in some doubt; see the notes after the results.", "values": {"filled_shells": {"Ti 3d": {"electrons_per_atom": 2.8, "centre_eV": -2.21, "lower_mark_eV": -4.7, "upper_mark_eV": -0.4}, "Ni 3d": {"electrons_per_atom": 8.8, "centre_eV": -2.17, "lower_mark_eV": -4.1, "upper_mark_eV": -0.5}, "Rh 4d": {"electrons_per_atom": 8.4, "centre_eV": -2.56, "lower_mark_eV": -4.6, "upper_mark_eV": -0.5}}, "states_at_the_fermi_level_per_eV_per_atom": 0.89, "mean_states_per_eV_per_atom_in_ranges_from_the_fermi_level": {"−1.5 to 0 eV": 1.95, "−0.3 to 0 eV": 1.24, "0 to 0.3 eV": 0.71, "0 to 1.5 eV": 0.73}, "shares_at_the_fermi_level_percent": {"Ni 3d": 62, "Rh 4d": 17, "Ti 3d": 12, "the rest": 10}, "states_at_the_fermi_level_per_eV_per_atom_of_its_element": {"Ti 3d": 0.62, "Ni 3d": 0.82, "Rh 4d": 0.9}}, "structure": {"cell": {"a": 6.575}, "sites": [["Ti", "4a", 0, 0, 0], ["Ni", "16e", 0.6242, 0.6242, 0.6242], ["Rh", "4c", 0.25, 0.25, 0.25]], "relaxed_in": "r²SCAN", "starting_structure": "a calculated one from the Alexandria database"}, "ground_state": {"method": "r²SCAN", "program": "our DFT code", "energy_above_hull_meV_per_atom": 83, "magnetic_order": "ferrimagnetic"}, "notes_on_the_results": {"notes": ["Within 1.5 eV of the Fermi level the density of states, per eV and atom and averaged over about 0.1 eV, is highest (2.53) at −1.15 eV. It stays above half of that from −1.48 to −0.18 eV. Within 1.5 eV of the Fermi level it is lowest (0.56) at +0.95 eV.", "The remaining notes are on the crystal's structure and ground state.", "The ground state leaves out spin–orbit coupling, which is strong on Rh, and can change or remove the moments, and with them the order and any gap."]}, "run_times": {"this_property": ["Our DFT code, r²SCAN single point with density of states (6 atoms, 9×9×9 k-mesh, 17×17×17 k-mesh for the density of states, spin-polarised): 1.8 min on 4 vCPUs (Intel Xeon)."]}}